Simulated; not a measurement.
{"formula": "CaSe2O5", "space_group": "Pbcn", "property": "orbital make-up of the electronic states", "method": {"name": "r²SCAN, with Löwdin's projections of the states", "program": "our DFT code", "known_error": "In our tests on 61 crystals, our DFT code and VASP agreed within 0.05 eV on a centre and 1 point on a share nine times in ten, but another choice of orbitals often changes a share by 10 to 60% of itself, and typically moves a centre by 0.1 eV, or by 0.3 for an early metal's d and 0.7 for a metal's p."}, "notes": ["Our DFT code projects the states on free atoms' orbitals, made orthogonal by Löwdin's method, and our own script averages over energy, so counts and shares are approximate.", "A shell's centre is the mean energy of the middle 80% of its filled states, over all its element's atoms, and its marks are the means around their 10% and 90% points. Its count includes its share of the bonds, so a formally empty shell has one too.", "What a shell has below the lowest energy that is counted, as in the 2s bands of N, O and F, is left out, so its count can be short.", "Energies are from the valence-band top, and states are counted down to −12 eV. A shell may have gaps between its marks, so its centre is a mean and needn't be a level. Weight in a distant band can pull a mark far out, and the centre too.", "The shares of the highest filled and the lowest empty state are means over any states that are degenerate with them. Those within 0.3 eV can differ, since a flatter band nearby can outweigh that state.", "The rest of the states lies in shells that aren't named, such as most elements' outer s, or in no orbital, as between the atoms. Most metals' empty p shells aren't projected on, so their neighbours' counts and shares take in part of that weight.", "The empty d shell of Ca is projected on for the shares, and not for the counts.", "The d shell of Ca is wide enough to take in part of the neighbours' states, so its weight in the filled states can be too high.", "These states are calculated without spin–orbit coupling, which would split Se 4p.", "The remaining notes are on the crystal's structure and ground state.", "The gap in r²SCAN is typically 20 to 30% too narrow, by our tests."], "caution": "The crystal's structure or ground state is in some doubt; see the notes after the results.", "values": {"filled_shells": {"Se 4p": {"electrons_per_atom": 2.1, "centre_eV": -4.62, "lower_mark_eV": -7.1, "upper_mark_eV": -1.3}, "O 2p": {"electrons_per_atom": 4.9, "centre_eV": -2.47, "lower_mark_eV": -6.0, "upper_mark_eV": -0.7}}, "shares_within_0.3_eV_of_the_valence_band_top_percent": {"O 2p": 71, "Se 4p": 14, "Ca 3d": 1, "the rest": 14}, "shares_within_0.3_eV_of_the_conduction_band_bottom_percent": {"Se 4p": 59, "O 2p": 23, "Ca 3d": 3, "the rest": 15}, "shares_of_the_highest_filled_state_percent": {"O 2p": 67, "Se 4p": 14, "Ca 3d": 1, "the rest": 17}, "shares_of_the_lowest_empty_state_percent": {"Se 4p": 59, "O 2p": 22, "Ca 3d": 4, "the rest": 15}}, "structure": {"cell": {"a": 6.875, "b": 11.176, "c": 6.808}, "sites": [["Ca", "4c", 0, 0.0576, 0.25], ["Se", "8d", 0.1239, 0.3429, 0.0502], ["O", "4c", 0, 0.4242, 0.25], ["O", "8d", 0.1754, 0.0708, 0.5452], ["O", "8d", 0.1968, 0.2197, 0.1639]], "relaxed_in": "r²SCAN", "starting_structure": "a calculated one from the Alexandria database"}, "ground_state": {"method": "r²SCAN", "program": "our DFT code", "energy_above_hull_meV_per_atom": 13, "magnetic_order": "none"}, "notes_on_the_results": {"notes": ["The remaining notes are on the crystal's structure and ground state.", "The crystal lies 13 meV per atom above another structure of this formula, a measured one (COD 2106897) in space group Pbca."]}, "run_times": {"this_property": ["Our DFT code, r²SCAN single point with density of states, 2 runs (32 atoms, 48 k-points, 320-point k-mesh for the density of states): 60 to 61 s each on 16 vCPUs (AMD EPYC).", "Of these, the runs added for the analysis of the shells (methods run: r²SCAN) used 16 vCPU-minutes.", "Of these, the runs added for the analysis of the band edges (methods run: r²SCAN) used 16 vCPU-minutes.", "A calculation may also rest on runs that weren't added for it."]}}